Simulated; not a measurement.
{"material": "Pnma SrHfO₃(010) on Fm-3m Pd(100)", "what": "A dielectric film's permittivity, and the inverse capacitance of its ideal interface, calculated in r²SCAN+rVV10", "check_against_measurements": "The interface capacitance from this method failed its check against measurements, so it is only an ideal, abrupt interface's and shouldn't be taken for a real device's. On six measured capacitors it did worse than guessing, being about 60 m²/F too low for two of amorphous Al₂O₃, for which sapphire stood in, and from 7 too low to 9 too high for the others. The permittivities were far better than guessing, but also missed the bars that were set beforehand: the static one through a few crystals with soft modes, and the electronic one narrowly.", "cell": {"method": "Both lattices are from r²SCAN+rVV10 in VASP, and the electrode is strained to fit the film. This is the pair's smallest fit, whose faces needn't be those that would grow. The learned potential PET-MAD, with D3's dispersion, relaxed 32 placings and chose the endings and how the two lie. r²SCAN+rVV10 in our DFT code then relaxed the stack to 0.01 eV/Å, within any symmetry that it nearly had, and with the electrode's last 3 Å held where that potential left it. The DFT runs have no spin. It wasn't searched for unstable modes, and nothing tests whether the two would react.", "film": {"bulk_lattice_lengths_A": [5.779, 8.146, 5.761], "atoms": 70, "thickness_between_outer_atoms_A": 26.5, "plane_at_the_interface_before_relaxing": "2 Hf and 2 O"}, "electrode": {"bulk_lattice_lengths_A": [3.897, 3.897, 3.897], "atoms": 20, "thickness_between_outer_atoms_A": 7.2, "plane_at_the_interface_before_relaxing": "4 Pd", "strain_in_the_plane": "+4.9% and +4.5%"}, "shortest_distance_across": "2.15 Å, from the electrode's Pd to the film's O"}, "definitions": "The permittivity is along the film's normal. For a film of thickness t, 1/C per area is t/(ε ε₀) plus this one interface's inverse capacitance, and a capacitor's other interface adds its own. t counts from where the film would begin if all its atoms had the density of its middle, and each Å by which that plane is moved into the film adds 11.29/ε m²/F. A negative value only means that the film acts thinner than t. The added oxide thickness is the same quantity in Å of SiO₂. The electrode's imperfect screening is included. A small part of that, the Fermi level's rise within its bands, was worked out from its levels outside the program. Here t counts from 0.87 Å above the electrode's highest atom. Our DFT code's own output counts t from the input's dielectric_boundary, midway between the two sides, and lacks that small part, so it prints another value.", "with_relaxed_ions": {"method": "r²SCAN+rVV10, on 5×5 k-points with 0.15 eV of Gaussian smearing. A charged sheet over the film draws in 3×10¹² electrons per cm², and the values come from a straight line through the potential's change in the film. The ions relax in its field, at 0 K, with the film free along its normal and in shear but clamped in its plane. Constant forces cancel those that the first relaxation left.", "program": "Our DFT code (PAW, 500 eV)", "known_error": "The permittivity was a median of 4% from measurements at room temperature, on 39 crystals, but four of the five measured above 30 came out 18 to 110% too high. The inverse capacitance failed its check, and in trials on about 40 stacks a thicker film, a tighter relaxation or an electrode's finer k-mesh moved it by up to 0.8 m²/F, but for one that then fell into another structure.", "errors_from_the_lines_bend_and_any_leak_alone": {"permittivity": 0.2, "inverse_capacitance_m2_per_F": 0.04}, "static_permittivity": 28.6, "inverse_interface_capacitance_m2_per_F": -0.1, "added_oxide_thickness_A": 0.0}, "with_frozen_ions": {"method": "r²SCAN+rVV10, on 5×5 k-points with 0.15 eV of Gaussian smearing. A charged sheet over the film draws in 3×10¹² electrons per cm², and the values come from a straight line through the potential's change in the film. The ions are frozen.", "program": "Our DFT code (PAW, 500 eV)", "known_error": "The permittivity was 5% too high on average, against 36 measured crystals. This inverse capacitance wasn't compared with measurements. A k-mesh twice as fine moved it by up to 0.3 m²/F on ten electrodes. VASP repeated it within 0.5 on five of the six stacks that had a value in both codes.", "errors_from_the_lines_bend_and_any_leak_alone": {"permittivity": 0.007, "inverse_capacitance_m2_per_F": 0.07}, "electronic_permittivity": 4.09, "inverse_interface_capacitance_m2_per_F": -2.2, "added_oxide_thickness_A": -0.8}, "bulk_crystal": {"method": "The dielectric response of the film's bulk crystal in r²SCAN+rVV10, along the film's normal, at 0 K and in a fixed cell", "program": "our DFT code", "known_error": "Against measurements, the electronic value was 5% too high on average (41 crystals). The static one was a median of 5% off (43), but up to 60% too high where a mode is soft, and over three times too high in rutile.", "pressure_at_this_lattice_GPa": -0.3, "static_permittivity": 29.0, "electronic_permittivity": 4.09}, "structure": {"about": "As relaxed above. The first 70 atoms are the film's.", "cell_in_the_plane_A": [[5.761, 0.0], [0.0, 5.779]], "symbols": "Sr Sr O O O O Hf Hf O O Sr Sr O O O O Hf Hf O O Sr Sr O O O O Hf Hf O O Sr Sr O O O O Hf Hf O O Sr Sr O O O O Hf Hf O O Sr Sr O O O O Hf Hf O O Sr Sr O O O O Hf Hf O O Pd Pd Pd Pd Pd Pd Pd Pd Pd Pd Pd Pd Pd Pd Pd Pd Pd Pd Pd Pd", "positions_A": "2.99 0.19 41.62; 5.64 3.08 41.62; 3.22 2.72 41.77; 5.41 5.61 41.77; 1.16 1.70 40.00; 1.71 4.59 40.00; 0.01 0.00 39.77; 2.86 2.89 39.77; 4.58 4.06 39.50; 4.06 1.17 39.50; 2.90 5.60 37.68; 5.74 2.71 37.68; 2.50 2.96 37.70; 0.37 0.07 37.70; 4.12 1.23 35.95; 4.51 4.12 35.95; 2.88 2.87 35.66; -0.01 -0.02 35.66; 1.63 4.51 35.37; 1.24 1.62 35.37; 2.85 0.13 33.63; 0.03 3.02 33.63; 3.28 2.78 33.63; 5.36 5.67 33.63; 1.25 1.61 31.89; 1.63 4.50 31.89; 0.00 -0.02 31.59; 2.88 2.87 31.59; 4.51 4.12 31.29; 4.13 1.23 31.29; 2.91 5.61 29.56; 5.73 2.72 29.56; 2.47 2.96 29.56; 0.40 0.07 29.56; 4.13 1.24 27.82; 4.51 4.13 27.82; 2.88 2.87 27.52; 0.00 -0.02 27.52; 1.63 4.50 27.22; 1.25 1.61 27.22; 2.84 0.13 25.48; 0.03 3.02 25.48; 3.28 2.78 25.49; 5.35 5.67 25.49; 1.25 1.61 23.75; 1.63 4.50 23.75; -0.01 -0.02 23.45; 2.88 2.87 23.45; 4.51 4.12 23.15; 4.13 1.23 23.15; 2.91 5.60 21.40; 5.73 2.71 21.40; 2.49 2.96 21.42; 0.39 0.07 21.42; 4.11 1.22 19.63; 4.53 4.11 19.63; 2.86 2.86 19.39; 0.02 5.75 19.39; 1.67 4.55 19.13; 1.20 1.66 19.13; 2.90 0.03 17.29; 5.74 2.92 17.29; 3.18 2.85 17.34; 5.46 5.73 17.34; 1.44 1.44 15.62; 1.43 4.33 15.62; 0.01 0.00 15.34; 2.87 2.89 15.34; 4.29 4.36 15.31; 4.34 1.47 15.31; 4.32 4.35 6.00; 5.76 2.90 7.78; 4.32 4.34 9.56; 0.01 2.90 11.34; 4.32 4.35 13.16; 1.44 4.35 6.00; 2.88 2.90 7.78; 1.44 4.34 9.55; 2.87 2.90 11.32; 1.43 4.34 13.21; 4.32 1.46 6.00; 5.76 0.01 7.78; 4.32 1.45 9.56; 5.76 0.01 11.32; 4.32 1.46 13.16; 1.44 1.46 6.00; 2.88 0.01 7.78; 1.44 1.45 9.55; 2.87 0.01 11.34; 1.44 1.45 13.21"}, "run_times": ["structure search with the learned potential PET-MAD and D3 (90 atoms): 127 s on 16 vCPUs (Intel Xeon).", "r²SCAN+rVV10 relaxation of the stack in our DFT code (90 atoms): 396 s on 16 vCPUs (AMD EPYC).", "r²SCAN+rVV10 gating of the stack with frozen ions in our DFT code (90 atoms): 557 s on 16 vCPUs (AMD EPYC).", "r²SCAN+rVV10 gating of the stack with relaxed ions in our DFT code (90 atoms): 1,431 s on 32 vCPUs (AMD EPYC).", "r²SCAN+rVV10 dielectric response of the bulk crystal in our DFT code (20 atoms): 150 s on 16 vCPUs (AMD EPYC)."]}